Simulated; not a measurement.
{"material": "amorphous Ge₄₁As₂₁Se₃₈", "family": "selector and phase-change alloys", "design": {"base": "Ge", "second": "Se", "second_percent": 38, "third": "As", "third_percent": 21, "fourth": null, "fourth_percent": 0}, "nominal_atomic_percent": {"As": 21.0, "Ge": 41.0, "Se": 38.0}, "method": "One cell of this glass, which learned potentials quenched from the melt and DFT then relaxed. One cell's values scatter about the glass's. The melts were cooled under a load, which was chosen to bring six trial glasses near their measured densities. So fast a quench leaves more disorder than a real glass has, and the composition may really crystallise or unmix. VASP then calculated the cells in r²SCAN+rVV10 at one k-point, without spin. A cell counts as relaxed if no force is over 0.15 eV/Å. A learned potential proposes how the ions follow a strain or a field, and directions in which it slides are pinned. That can leave one cell's modulus a fifth too high. The moduli are Voigt's averages, an upper bound. Neighbours are counted within 0.4 Å of the sum of their covalent radii but not across four-membered rings, and their means are over the atoms. The mean bond length averages each kind of bond's median. The formation energy is from the elements' crystals and molecules, whose runs had their own cutoff and k-meshes, with no correction. The electrons' responses are plain r²SCAN's. The spectrum is of independent electrons on a finer mesh, with the empty bands raised by HSE06's shift. Tauc's line is fitted where α is 100,000 to 400,000 per cm. The index is at 1550 nm, from that spectrum alone. The index leaves out the defects' absorption, below the Tauc gap or under 0.25 eV in r²SCAN. A nearly gapless cell's index can be a fifth from the others'.", "check_against_measurements": {"summary": "Against measurements on chalcogenide films and glasses, this method's mean error, and its root-mean-square error in a change, were: density 3% low and 4% (32 cases, and 1 with no value); Young's modulus 14% low and 20% (32 cases); index 7% high and 11% (18 cases); dielectric constant κ 4% high and 24% (8 cases, and 2 with no value); Tauc gap 22% low and 29% (27 cases). Over amorphous materials of all sorts, they were 1% high and 2% for 50 bond lengths, and 1% high and 13% for 53 coordination numbers. Between like materials the Tauc gap did no better than predicting no change. There were too few cases to judge dielectric constant κ. No formation energy or thermal conductivity was compared.", "properties": {"density": {"bar": "met", "least_change_taken_as_resolved": "10%"}, "Young's modulus": {"bar": "missed, with an error in a change of 20%, against a bar of 13% and 44% for predicting no change", "least_change_taken_as_resolved": "22%"}, "refractive index": {"bar": "missed, with an error in a change of 11%, against a bar of 3.5% and 22% for predicting no change", "least_change_taken_as_resolved": "13%"}, "mean bond length": {"bar": "missed, with an error in a change of 2.7% among films, against a bar of 2% and 22% for predicting no change", "least_change_taken_as_resolved": "4%"}, "mean coordination number": {"bar": "missed, with an error in a change of 13% (15% among films), against a bar of 10% and 69% for predicting no change", "least_change_taken_as_resolved": "17%"}}, "failed": {"Tauc gap, between like materials": "an error in a change of 29%, against a bar of 9% and 24% for predicting no change"}}, "atoms_in_the_cell": {"As": 22, "Ge": 42, "Se": 39}, "density_g_per_cm3": 4.772, "youngs_modulus_gpa": 30.997, "mean_coordination": 3.029, "mean_bond_length_angstrom": 2.448, "formation_energy_ev_per_atom": -0.062, "bulk_modulus_gpa": 23.651, "shear_modulus_gpa": 12.094, "failures": [], "structure_from_the_learned_potential": {"cubic_cell_side_angstrom": 13.899, "positions_angstrom": {"As": [[4.237, 5.681, 10.217], [4.957, 7.332, 8.557], [1.042, 2.09, 1.39], [5.775, 9.771, 6.363], [5.193, 4.305, 6.241], [3.58, 0.977, 6.565], [2.303, 0.877, 3.092], [3.336, 6.911, 12.222], [8.073, 7.291, 10.975], [5.348, 2.084, 5.206], [2.913, 8.68, 8.801], [5.988, 2.078, 9.22], [5.754, 10.125, 11.383], [5.429, 1.601, 1.047], [4.554, 3.309, 13.391], [5.189, 6.762, 0.041], [13.755, 4.025, 12.198], [12.651, 12.216, 12.182], [6.762, 8.818, 9.499], [11.098, 2.268, 3.615], [6.516, 4.784, 13.301], [7.717, 3.748, 9.51]], "Ge": [[4.376, 10.946, 4.725], [13.578, 10.592, 10.458], [7.178, 0.343, 6.84], [7.86, 11.093, 6.63], [3.54, 9.133, 11.116], [7.572, 4.085, 7.062], [11.904, 4.983, 4.113], [3.96, 13.683, 0.122], [13.815, 1.508, 12.135], [0.293, 12.195, 4.149], [10.364, 2.898, 12.659], [11.793, 8.938, 7.467], [12.592, 5.892, 7.754], [0.007, 12.035, 0.352], [10.558, 11.011, 12.198], [3.227, 9.32, 3.319], [2.431, 12.927, 10.707], [4.859, 5.875, 4.25], [3.69, 2.796, 8.268], [13.53, 2.354, 7.847], [7.998, 1.27, 0.712], [5.085, 11.73, 1.186], [7.55, 11.541, 0.317], [4.208, 2.432, 3.047], [9.378, 2.884, 2.071], [8.367, 5.854, 4.07], [1.747, 1.896, 5.228], [1.551, 3.934, 7.7], [1.429, 0.189, 13.709], [12.808, 5.461, 0.203], [0.158, 9.59, 0.996], [6.7, 8.287, 12.747], [10.581, 12.462, 8.339], [6.549, 5.371, 10.918], [4.793, 1.937, 11.346], [3.956, 10.657, 7.806], [0.724, 7.378, 13.562], [10.458, 11.041, 4.324], [13.114, 0.808, 9.774], [11.348, 6.851, 12.368], [10.539, 8.975, 13.625], [12.623, 1.398, 1.925]], "Se": [[7.532, 3.771, 3.245], [1.63, 4.296, 5.345], [2.61, 1.927, 10.35], [12.827, 7.245, 5.849], [10.837, 10.427, 9.895], [10.782, 0.473, 9.881], [11.72, 3.88, 10.954], [8.818, 2.113, 6.537], [0.468, 12.79, 8.996], [13.578, 0.974, 5.872], [2.052, 10.696, 12.047], [8.04, 12.38, 8.654], [4.434, 12.388, 9.272], [0.788, 5.785, 8.92], [3.999, 9.602, 1.064], [12.477, 12.851, 2.198], [8.381, 11.98, 12.03], [8.425, 12.785, 5.1], [13.395, 8.0, 11.59], [3.836, 4.679, 2.413], [13.673, 5.227, 2.379], [11.014, 7.081, 8.994], [8.307, 1.743, 12.271], [9.5, 9.408, 6.079], [8.872, 5.937, 6.395], [5.275, 13.597, 12.04], [6.585, 7.325, 3.502], [8.21, 9.143, 0.696], [3.05, 7.366, 4.706], [10.265, 6.53, 2.941], [2.518, 11.538, 6.078], [11.739, 9.458, 1.743], [0.837, 9.655, 3.346], [11.669, 3.743, 7.362], [10.094, 4.554, 0.429], [12.467, 11.378, 5.631], [8.763, 13.119, 1.644], [5.407, 12.595, 3.381], [11.682, 1.056, 13.514]]}}, "structure_relaxed_by_dft": {"cubic_cell_side_angstrom": 13.937, "positions_angstrom": {"As": [[4.25, 5.71, 10.203], [5.02, 7.346, 8.533], [0.988, 2.14, 1.282], [5.806, 9.796, 6.394], [5.157, 4.353, 6.234], [3.486, 0.99, 6.531], [2.272, 0.969, 3.027], [3.431, 6.905, 12.259], [8.118, 7.16, 10.979], [5.308, 2.108, 5.234], [3.003, 8.691, 8.876], [5.88, 1.998, 9.229], [5.949, 10.097, 11.343], [5.42, 1.615, 1.049], [4.519, 3.309, 13.425], [5.278, 6.772, 13.933], [13.695, 3.844, 12.329], [12.728, 12.284, 12.202], [6.913, 8.757, 9.468], [11.089, 2.259, 3.555], [6.53, 4.735, 13.315], [7.651, 3.651, 9.484]], "Ge": [[4.379, 11.018, 4.795], [13.571, 10.683, 10.395], [7.165, 0.24, 6.728], [7.926, 11.068, 6.667], [3.695, 9.148, 11.193], [7.514, 4.08, 7.051], [11.986, 4.812, 4.148], [3.916, 13.644, 0.242], [13.604, 1.303, 12.182], [0.292, 12.252, 4.108], [10.308, 2.98, 12.694], [11.977, 9.122, 7.583], [12.65, 5.969, 7.848], [0.138, 12.134, 0.297], [10.648, 11.031, 12.317], [3.242, 9.396, 3.396], [2.472, 12.949, 10.745], [4.879, 5.975, 4.283], [3.585, 2.715, 8.333], [13.521, 2.408, 7.89], [7.951, 1.435, 0.744], [5.195, 11.704, 1.215], [7.679, 11.502, 0.487], [4.201, 2.509, 3.047], [9.374, 3.025, 2.07], [8.436, 5.952, 4.153], [1.679, 1.968, 5.182], [1.528, 3.991, 7.735], [1.469, 0.286, 13.603], [12.69, 5.39, 0.192], [0.281, 9.667, 0.894], [6.863, 8.268, 12.767], [10.62, 12.504, 8.323], [6.534, 5.293, 10.918], [4.728, 1.885, 11.406], [3.99, 10.687, 7.849], [0.639, 7.338, 13.625], [10.481, 10.912, 4.314], [13.073, 0.816, 9.775], [11.487, 6.877, 11.853], [10.663, 8.849, 13.508], [12.632, 1.371, 1.862]], "Se": [[7.56, 3.894, 3.315], [1.582, 4.367, 5.377], [2.523, 2.0, 10.425], [12.916, 7.396, 5.999], [10.903, 10.527, 9.965], [10.719, 0.51, 9.809], [11.711, 3.824, 10.958], [8.758, 2.085, 6.55], [0.374, 12.821, 8.988], [13.543, 1.056, 5.87], [2.235, 10.746, 12.116], [8.073, 12.419, 8.654], [4.475, 12.452, 9.262], [0.78, 5.783, 9.059], [4.107, 9.542, 1.185], [12.539, 12.849, 2.126], [8.526, 12.114, 12.273], [8.519, 12.681, 5.047], [13.616, 8.051, 11.55], [3.863, 4.771, 2.456], [13.673, 5.121, 2.348], [11.056, 7.187, 9.09], [8.203, 1.847, 12.325], [9.602, 9.388, 6.234], [8.82, 5.967, 6.521], [5.193, 13.604, 12.124], [6.633, 7.426, 3.587], [8.441, 8.932, 0.656], [3.011, 7.415, 4.73], [10.393, 6.548, 3.086], [2.502, 11.591, 6.149], [11.908, 9.285, 1.609], [0.834, 9.746, 3.329], [11.66, 3.844, 7.474], [10.112, 4.732, 0.409], [12.486, 11.425, 5.585], [8.636, 13.367, 1.775], [5.351, 12.653, 3.426], [11.491, 1.035, 13.595]]}}, "run_times": ["melt and quench on a learned NEP in LAMMPS, and an anneal on PET-MAD-S 1.6, 6 runs (97 to 103 atoms): 974 to 1,254 s each on 4 vCPUs (AMD EPYC).", "r²SCAN+rVV10 relaxation in VASP, 6 runs (97 to 103 atoms): 666 to 1,485 s each on 16 vCPUs (AMD EPYC).", "r²SCAN response to a field in VASP, 3 runs (97 to 103 atoms): 2,319 to 3,628 s each on 16 vCPUs (AMD EPYC, Intel Xeon).", "r²SCAN+rVV10 force constants in VASP, 2 runs (97 to 103 atoms): 495 to 679 s each on 16 vCPUs (AMD EPYC, Intel Xeon).", "r²SCAN+rVV10 elastic constants in VASP, 6 runs (97 to 103 atoms): 626 to 1,518 s each on 16 vCPUs (AMD EPYC, Intel Xeon).", "HSE06 levels in VASP, 4 runs (97 to 103 atoms): 107 to 231 s each on 16 vCPUs (AMD EPYC, Intel Xeon).", "r²SCAN optical spectrum in VASP, 4 runs (97 to 103 atoms): 375 to 589 s each on 16 vCPUs (AMD EPYC).", "r²SCAN response to a field in VASP, with no result: 111 s on 16 vCPUs (AMD EPYC)."]}